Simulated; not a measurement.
{"film": "amorphous In–Ga–Zn oxide (In:Ga:Zn = 1:3:6)", "defect": "an oxygen vacancy", "method": "Plane-wave PAW DFT in VASP 6.6.1, with the potentials In_d, Ga_d_GW, Zn, O and H, at 450 eV, in a periodic amorphous cell of about 72 metal atoms, made self-consistent at the one k-point (¼, ¼, ¼). Each run begins with a rough one in PBEsol, which in a charged cell gives a BRMIX warning, as it starts from neutral atoms. Every run is a single point at a structure that r²SCAN relaxed in our DFT code, in a cell that a learned potential had quenched. A defect's structure is a minimum from a search about one site. It needn't be the lowest there, nor its charge the stable one. The cell has one defect for about 100 O, and a uniform background cancels any charge. Its O are matched to the perfect film's by the least movement, which also names any vacant site, and a distance from the defect is from the nearest of that site and its H. r²SCAN and LAK are meta-GGAs, and HSE06 is a screened hybrid. A quadrupole coupling, as NMR sees it, is C_Q = eQV_zz/h, where V_zz is the largest principal value in size of the electric field gradient at the nucleus, with the atoms at rest and no spin. η is that tensor's asymmetry, from 0 to 1, and near 1 the sign of C_Q means little. Q is 2.85783 for ²H, −25.58 for ¹⁷O, 772 for ¹¹⁵In, 107 for ⁷¹Ga and 122 for ⁶⁷Zn, in mb (Pyykkö, Mol. Phys. 116, 1328, 2018), the last good to 8%. The cores are frozen, so their polarisation is left out. The atoms described are any H, any hydroxyl's O, the nearest metal to any H on metal and, where electrons are trapped, the nearby metal or pair of metals whose spheres gain most s electrons in r²SCAN. Beside an H, those must also match the metals that hold the electrons in our DFT code. If that leaves no O or no metal, the most changed one is added, which is that within 4 Å whose 1s level the defect moves most, up or down. In, Ga and Zn count as bonded to O within 2.65, 2.35 and 2.5 Å, and to H within 2.45, 2.2 and 2.25, and H to O within 1.3.", "film's_making": "The film is modelled by 8 cubic, periodic and stoichiometric cells of 154 atoms, with no surface and no hydrogen of their own. A learned potential cooled each from a melt, at 10 K/ps from 1,900 to 700 K, at no pressure. r²SCAN relaxed the cells to zero pressure, though a cube keeps a shear stress of about 1 GPa, and aged them: it put a vacancy (neutral, and +2) or a proton at each O, or a hydride beside each metal atom, relaxed, undid that and relaxed again, and kept any form that was over 0.04 eV lower with no O–O or metal–metal bond. A wider search can still find lower ones. A sputtered or ALD film isn't made so, and its structure may differ.", "known_errors": "Against PySCF's r²SCAN with all electrons in 11 small molecules, the gradients at In, Ga and Zn were on average 10 to 12% too small with the usual potentials, and 2 to 4% with semicore ones, which free the next s and p shells. With either they were about 4% too small at O, and 3% too large at H. In four cells of amorphous InGaZnO₄, semicore potentials raised In's by 10%, Ga's by 9% and Zn's by 4%. No value here is corrected for that. In five defects' cells with the usual potentials, a cutoff of 600 eV or four k-points moved an element's in r²SCAN by under 1% on average. No larger cell was tried, and no second code has repeated a film.", "lab_check": "Against seven measured couplings of Zn, Ga and O in crystalline oxides and hydroxides, r²SCAN's median miss was 20%, which misses our bar of 15%, LAK's 20% and HSE06's 18%. r²SCAN's were 20 to 26% too small at three Ga, 43% at the one Zn, and up to 17% too large at three O. With semicore potentials, which we tried afterwards, its median miss was 18%. We found none at In or H, or in a film.", "series": "Quadrupole couplings: oxygen vacancies in amorphous In–Ga–Zn oxide (In:Ga:Zn = 1:3:6)", "cell": {"name": "cell 5, site 107", "atoms_with_no_defect": "In7 Ga21 Zn42 O84", "side_Å": 12.36, "film's_density_g/cm³": 5.44}, "charge": "+2", "metals_about_the_vacant_site_in_the_perfect_film": "Ga2Zn", "atoms_within_4_Å_of_the_defect_or_described_below,_by_their_numbers_in_this_cell,_xyz_in_Å": "the vacant site: 0.00 0.00 0.00; Ga 13: -1.52 1.27 -0.16; O 146: -1.10 0.93 1.66; Zn 31: 0.38 -0.11 2.49; O 151: -0.33 2.34 -1.12; O 133: 2.31 1.57 0.39; O 145: 1.77 -1.27 1.88; O 144: -2.28 0.58 -1.71; O 88: 0.07 -1.79 -2.43; Zn 42: 2.99 -0.20 0.73; O 84: 1.39 0.77 -2.74; Ga 25: 1.75 -1.08 -2.50; O 119: 3.00 -1.06 -1.12; Zn 49: -0.86 1.48 -2.92; O 125: -0.62 -2.89 1.72; Zn 30: 2.47 1.96 -1.49; O 91: -3.21 1.85 0.39; Ga 8: 1.93 2.67 1.77; O 139: 1.25 1.64 3.16; Zn 39: -3.13 0.79 2.02; In 4: 1.47 -3.39 1.45", "about_this_form": ["The film doesn't go back once this defect is undone, so its changes include a lasting rearrangement."], "nuclei": [{"nucleus": "¹⁷O of atom 146", "is": "the most changed O within 4 Å", "neighbours_(and_how_many_O_each_metal_has)": "Ga at 1.90 Å (4 O), Zn at 1.99 Å (4 O), Zn at 2.07 Å (4 O), Zn at 2.10 Å (4 O)", "from_the_defect_Å": 2.2, "in_the_perfect_film": "Zn at 1.92 Å (4 O), Zn at 1.94 Å (5 O), Zn at 1.97 Å (5 O), Zn at 2.01 Å (5 O)", "moved_from_there_Å": 1.31, "in_the_perfect_film_in_r²SCAN": {"C_Q_MHz": 1.16, "η": 0.27}, "C_Q_MHz": {"r²SCAN": -2.93, "LAK": -2.89, "HSE06": -3.0}, "η": {"r²SCAN": 0.64, "LAK": 0.57, "HSE06": 0.67}}, {"nucleus": "⁷¹Ga of atom 13", "is": "the most changed metal within 4 Å", "neighbours": "O at 1.86, 1.86, 1.87 and 1.90 Å; nearest metal Zn at 2.76 Å", "from_the_defect_Å": 1.98, "in_the_perfect_film": "O at 1.83, 1.85, 1.86 and 1.89 Å; nearest metal Ga at 3.05 Å", "moved_from_there_Å": 0.46, "in_the_perfect_film_in_r²SCAN": {"C_Q_MHz": -15.9, "η": 0.91}, "C_Q_MHz": {"r²SCAN": 28.9, "LAK": 28.8, "HSE06": 30.2}, "η": {"r²SCAN": 0.34, "LAK": 0.34, "HSE06": 0.35}}], "other_atoms_within_4_Å": {"columns": "the atom (and its neighbours), its distance from the defect in Å, C_Q in MHz in the perfect film in r²SCAN, the same here in r²SCAN, LAK and HSE06, and η here in r²SCAN", "rows": ["Zn 31 (4 O, was 5 O) 2.52 -30.5 -18.0 -18.2 -18.8 0.91", "O 151 (Ga2Zn) 2.61 5.43 4.99 4.68 5.18 0.41", "O 133 (GaZn2) 2.82 5.42 5.28 4.89 5.49 0.51", "O 145 (InZn3) 2.87 2.07 -1.86 -1.74 -1.95 0.36", "O 144 (Ga2Zn) 2.91 4.72 -3.88 -3.75 -3.93 0.58", "O 88 (Ga2Zn) 3.01 5.12 4.31 4.07 4.42 0.72", "Zn 42 (4 O) 3.09 -17.9 -15.4 -15.6 -16.1 0.41", "O 84 (GaZn3) 3.16 2.61 3.57 3.40 3.70 0.25", "Ga 25 (4 O) 3.24 13.5 17.8 17.6 18.3 0.76", "O 119 (InGaZn2) 3.37 -3.99 -3.60 -3.45 -3.72 0.34", "Zn 49 (5 O) 3.38 12.8 -17.1 -17.6 -17.4 0.67", "O 125 (In2Ga) 3.42 2.90 3.16 2.89 3.29 0.72", "Zn 30 (4 O) 3.49 13.1 14.9 15.2 15.2 0.58", "O 91 (InGa2Zn, was InGaZn2) 3.72 -2.96 2.51 2.46 2.58 0.49", "Ga 8 (4 O) 3.74 -10.3 -13.4 -13.4 -14.1 0.71", "O 139 (Ga2Zn) 3.78 4.43 3.48 3.28 3.69 0.69", "Zn 39 (4 O) 3.81 -18.4 -21.7 -21.9 -22.8 0.69", "In 4 (6 O) 3.97 115 155 152 164 0.32"]}, "run_times": ["r²SCAN ground state, with core levels and field gradients, in VASP, 2 runs (153 to 154 atoms): 359 to 549 s each on 16 vCPUs (AMD EPYC).", "LAK ground state, with core levels and field gradients, in VASP (153 atoms): 747 s on 16 vCPUs (AMD EPYC).", "HSE06 ground state, with core levels and field gradients, in VASP (153 atoms): 3,683 s on 16 vCPUs (AMD EPYC)."]}